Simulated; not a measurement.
{"formula": "GdRh2Si2", "space_group": "I4/mmm", "property": "sound speeds, the Debye temperature, and rough estimates of the thermal conductivity", "method": {"name": "Christoffel's equation for sound, starting from the crystal as relaxed in PBE", "program": "dft", "run_in": "PBE", "by_quantity": ["Debye temperature, longitudinal speed of sound, transverse speed of sound: PBE, from the elastic constants"], "in_general": "The elastic constants, from strained cells in the ground state's own method, give the speeds and the Debye temperature. Cahill's model gives the conductivity of a glass, and Slack's formula a rough one for the crystal, with no scattering calculated and the anharmonicity guessed from Poisson's ratio. In our test on 51 measured crystals, with r²SCAN's elastic constants, Slack's was typically off by a factor of 2.6, either way. The ground state's own program gives the stresses. Our own scripts fit the elastic constants to them, and apply the published formulas."}, "values": {"longitudinal_sound_speed_of_a_polycrystal_in_km/s": 5.68, "shear_sound_speed_of_a_polycrystal_in_km/s": 3.28, "Debye_mean_of_the_sound_speeds_in_km/s": 3.63, "highest_sound_speed_in_any_direction_in_km/s": 6.02, "lowest_sound_speed_in_any_direction_in_km/s": 2.9, "acoustic_impedance_of_a_polycrystal_in_MRayl": 47.4, "Debye_temperature_from_the_elastic_constants_in_K": 423, "least_lattice_thermal_conductivity_at_300_K_by_Cahill's_model_in_W/(m_K)": 0.92, "lattice_thermal_conductivity_at_300_K_by_Slack's_formula_in_W/(m_K)": null}, "structure": {"cell": {"a": 4.071, "c": 10.061}, "sites": [["Gd", "2a", 0, 0, 0], ["Rh", "4d", 0, 0.5, 0.25], ["Si", "4e", 0, 0, 0.3772]], "relaxed_in": "PBE", "starting_structure": "a calculated one from the Materials Project"}, "notes_on_the_results": {"notes": ["Sound, from the elastic constants by the DFT code's PBE: in a polycrystal 5.68 km/s lengthwise and 3.28 in shear, from a bulk modulus of 150 GPa, a shear modulus of 89.6 GPa and a density of 8.35 g/cm³. Its acoustic impedance is 47.4 MRayl.", "The three waves' speeds in km/s are 5.49, 3.81 and 3.32 along a; 5.44, 3.32 and 3.32 along c. Over all directions they range from 2.90 to 6.02.", "Debye temperature: 423 K, from a mean speed of 3.63 km/s, which is over the single crystal's directions and weights the slowest waves most.", "Cahill's model gives 0.92 W/(m K) at 300 K for the conductivity that its lattice would have as a glass, which is roughly the least that it could have.", "In PBE it is a metal, whose electrons carry and scatter heat, so Slack's estimate is left out."]}, "run_times": {"this_calculation": ["PBE relaxation in a fixed cell for the elastic constants, 5 runs (10 atoms, 2,023 k-points, spin-polarised): from 54 s (1 step) to 8.3 min (4 steps) on 16 vCPUs, summing to 19 min."]}}